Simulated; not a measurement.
{"formula": "HfSiO4", "space_group": "I4_1/amd", "property": "phonon spectrum", "method": {"name": "harmonic phonons by finite displacements in r²SCAN", "program": "The DFT code for the forces and phonopy 4.13 for the interpolation, with our own scripts for the force constants and sums", "known_error": "In our tests of r²SCAN on insulators without moments, the highest optical frequency at Γ, without any longitudinal shift, was typically 1.3% from the measured one (91 crystals) and the entropy at 298 K 1.2% (62), with nine in ten within about 6 and 4%, but one soft polar mode was 30% too low."}, "notes": ["The force constants are from frozen waves at 4 distinct wavevectors, on a superlattice that is at least 11 Å across.", "The LO–TO splitting is from Born charges and ε∞ found by perturbation theory with r²SCAN.", "The optical frequencies at Γ are without the shift of the longitudinal modes.", "The sums over the modes are given whether or not the crystal survives to each temperature, and leave out anharmonicity and thermal expansion.", "An instability between the calculated wavevectors could be missed, as could a weak one to a uniform strain.", "The Debye temperature is that of a Debye spectrum with the same mean frequency, and can lie far from the usual one, which rests on the sound waves.", "The dispersion's lines are in the reciprocal axes of the conventional cell, and run from Γ up to the wave that doubles the primitive cell. A point with * is interpolated, which is least sure for the lowest branches, and can make a real mode imaginary. At ζ = 0 the longitudinal modes have their shift for that direction.", "Wavevectors q are in the reciprocal axes of the conventional cell.", "The values leave out spin–orbit coupling.", "The remaining notes are on the crystal's structure and ground state.", "The gap in r²SCAN is typically 20 to 30% too narrow, by our tests."], "structure": {"origin_choice": 2, "cell": {"a": 6.582, "c": 5.971}, "sites": [["Hf", "4a", 0, 0.75, 0.125], ["Si", "4b", 0, 0.25, 0.375], ["O", "16h", 0, 0.0654, 0.1949]], "relaxed_in": "r²SCAN", "starting_structure": "a measured one from the Crystallography Open Database"}, "values": {"has_imaginary_modes": false, "highest_frequency_cm-1": 1119, "optical_frequencies_at_gamma_cm-1": [144, 154, 166, 166, 211, 211, 246, 246, 260, 269, 288, 344, 344, 380, 380, 398, 415, 429, 429, 443, 545, 545, 570, 599, 641, 878, 878, 935, 935, 951, 982, 990, 1026], "highest_longitudinal_frequency_at_gamma_cm-1": 1110, "frequencies_at_zone_boundary_cm-1": {"q = (0, 0, 1)": [83, 83, 139, 139, 161, 161, 253, 253, 270, 270, 275, 275, 313, 313, 340, 340, 346, 346, 353, 353, 423, 423, 526, 526, 557, 557, 630, 630, 874, 874, 943, 943, 951, 951, 1068, 1068], "q = (1/2, 0, 1/2)": [95, 132, 142, 143, 176, 188, 192, 202, 229, 242, 260, 266, 315, 323, 345, 353, 360, 361, 384, 392, 465, 475, 487, 505, 519, 523, 644, 678, 885, 923, 925, 930, 960, 971, 998, 1099], "q = (1/2, 1/2, 0)": [115, 115, 142, 142, 175, 175, 225, 225, 252, 252, 259, 259, 322, 322, 334, 334, 357, 357, 361, 361, 487, 487, 504, 504, 537, 537, 630, 630, 911, 911, 948, 948, 1006, 1006, 1010, 1010]}, "dispersion_cm-1": {"(ζ, 0, 0)": {"ζ = 0": [0, 0, 0, 144, 154, 166, 166, 211, 211, 246, 260, 269, 288, 328, 344, 344, 380, 398, 402, 415, 429, 443, 460, 545, 545, 570, 599, 641, 878, 935, 935, 951, 982, 990, 1026, 1034], "ζ = 1/2*": [65, 95, 138, 153, 160, 162, 208, 240, 243, 255, 256, 285, 302, 302, 344, 344, 345, 367, 368, 381, 430, 481, 500, 523, 551, 553, 619, 640, 876, 930, 938, 944, 959, 998, 1025, 1053], "ζ = 1": [83, 83, 139, 139, 161, 161, 253, 253, 270, 270, 275, 275, 313, 313, 340, 340, 346, 346, 353, 353, 423, 423, 526, 526, 557, 557, 630, 630, 874, 874, 943, 943, 951, 951, 1068, 1068]}, "(ζ, ζ, 0)": {"ζ = 0": [0, 0, 0, 144, 154, 166, 166, 211, 211, 246, 260, 269, 288, 328, 344, 344, 380, 398, 402, 415, 429, 443, 460, 545, 545, 570, 599, 641, 878, 935, 935, 951, 982, 990, 1026, 1034], "ζ = 1/4*": [70, 89, 114, 139, 149, 175, 187, 226, 229, 246, 260, 274, 296, 319, 343, 347, 358, 372, 378, 396, 459, 473, 486, 519, 533, 564, 615, 638, 887, 930, 934, 969, 972, 994, 1019, 1033], "ζ = 1/2": [115, 115, 142, 142, 175, 175, 225, 225, 252, 252, 259, 259, 322, 322, 334, 334, 357, 357, 361, 361, 487, 487, 504, 504, 537, 537, 630, 630, 911, 911, 948, 948, 1006, 1006, 1010, 1010]}, "(0, 0, ζ)": {"ζ = 0": [0, 0, 0, 144, 154, 166, 166, 211, 211, 246, 246, 260, 269, 344, 344, 380, 380, 398, 413, 415, 429, 429, 443, 545, 545, 570, 641, 649, 878, 878, 935, 935, 951, 982, 1026, 1110], "ζ = 1/2*": [92, 92, 141, 141, 167, 180, 181, 202, 202, 260, 260, 278, 286, 334, 334, 339, 376, 384, 395, 395, 462, 462, 462, 517, 517, 529, 643, 679, 885, 885, 931, 931, 951, 964, 1004, 1119], "ζ = 1": [83, 83, 139, 139, 161, 161, 253, 253, 270, 270, 275, 275, 313, 313, 340, 340, 346, 346, 353, 353, 423, 423, 526, 526, 557, 557, 630, 630, 874, 874, 943, 943, 951, 951, 1068, 1068]}}, "density_of_states": {"bin_width_cm-1": 100, "percent_of_modes": [2, 16, 16, 21, 8, 9, 6, 0, 3, 14, 5, 0]}, "mean_frequency_cm-1": 474, "mean_frequency_by_element_cm-1": {"Hf": 169, "Si": 605, "O": 517}, "debye_temperature_of_the_mean_frequency_K": 909, "widest_gap_cm-1": 195, "branch_groups": [{"branches": 20, "range_cm-1": [0, 415], "kinetic_energy_percent": {"O": 60, "Hf": 29, "Si": 10}}, {"branches": 6, "range_cm-1": [423, 570], "kinetic_energy_percent": {"O": 79, "Si": 20}}, {"branches": 2, "range_cm-1": [599, 679], "kinetic_energy_percent": {"O": 67, "Si": 31}}, {"branches": 8, "range_cm-1": [874, 1119], "kinetic_energy_percent": {"O": 74, "Si": 26}}], "zero_point_energy_meV_per_atom": 88.2, "vibrational_free_energy_meV_per_atom": {"50 K": 88, "100 K": 87, "200 K": 81, "298 K": 68, "600 K": -2, "1000 K": -147}, "vibrational_entropy_J_per_K_mol_atoms": {"50 K": 0.6, "100 K": 3.0, "200 K": 9.3, "298 K": 15.1, "600 K": 28.7, "1000 K": 40.4}, "isochoric_heat_capacity_J_per_K_mol_atoms": {"50 K": 1.6, "100 K": 5.8, "200 K": 12.6, "298 K": 16.6, "600 K": 21.8, "1000 K": 23.7}, "isochoric_specific_heat_at_298_K_J_per_g_K": 0.367, "mean_on_site_force_constant_N_per_m": {"Hf": 383, "Si": 750, "O": 326}, "rms_displacement_along_one_axis_at_298_K_Å": {"Hf": 0.05, "Si": 0.053, "O": 0.071}, "rms_displacement_along_one_axis_at_0_K_Å": {"Hf": 0.026, "Si": 0.037, "O": 0.053}, "rms_displacement_by_axis_at_298_K_Å": {"Hf": {"c": 0.048, "perpendicular to c": 0.051}, "Si": {"c": 0.046, "perpendicular to c": 0.055}, "O": {"c": 0.063, "perpendicular to c": 0.075}}}, "measured": ["The measured highest Raman-active phonon that isn't an LO mode is 1022 cm⁻¹, at room temperature, by Raman spectroscopy, on a powder (Manoun et al., American Mineralogist, 2006).", "A measured frequency includes anharmonicity, which a harmonic one leaves out, and a mode that the measurement doesn't see can lie higher."], "ground_state": {"method": "r²SCAN", "program": "dft", "energy_above_hull_meV_per_atom": 0, "magnetic_order": "none"}, "notes_on_the_results": {"notes": ["The zone's boundary is listed only where a wave doubles the cell. The softest mode there has 81% of its kinetic energy on Hf and 12% on O, and moves the atoms mostly perpendicular to c. Hf moves furthest."]}, "run_times": {"this_property": ["r²SCAN single point, 28 runs: from 6 s (12 atoms, 4×4×4 k-mesh) to 46 s (24 atoms, 32 k-points) on 4 vCPUs, summing to 16 min.", "r²SCAN DFPT permittivity and Born charges with their ground state (12 atoms, 4×4×4 k-mesh): 58 s on 4 vCPUs (AMD EPYC).", "phonopy, phonon spectrum and thermal properties from given force constants (12 atoms): 4 s on 4 vCPUs (AMD EPYC).", "phonopy, phonon density of states from given force constants (12 atoms): 3 s on 4 vCPUs (AMD EPYC).", "phonopy, phonon dispersion from given force constants (12 atoms): 2 s on 4 vCPUs (AMD EPYC).", "Together these used 69 vCPU-minutes."]}}